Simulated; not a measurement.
{"molecule": "SiF3(OEt)", "what": "The cross section and rate for the ionisation of ethoxytrifluorosilane by electrons, with its polarisability, in the gas", "formula": "C2H5F3OSi", "ligands": {"OEt": "ethoxo"}, "about": "Each species is calculated as one molecule in vacuum, in its lowest form found. Molecules are chosen to fill series, and some have never been made.", "series": ["The ions of Si(OEt)X3, in the gas", "The ions of SiF3X, in the gas", "The ions of SiFₙ(OEt), in the gas", "The ions of SiF₄₋ₙ(OEt)ₙ, in the gas"], "method": {"structure": "The lowest form found of the neutral, a singlet, from starts that the learned potential OrbMol-v2 proposed. It was relaxed in ωB97X-D3(BJ), in PySCF.", "cross_section": "The binary-encounter-Bethe (BEB) model of Kim and Rudd (Phys. Rev. A 50, 3954), a formula with no fitted constant, on the binding and kinetic energies of Hartree–Fock orbitals from PySCF 2.15.1. Those are in def2-TZVP. The level with the largest share (95%) of the orbital that ωB97X-D3(BJ)'s ion lacks is moved to ωB97M-V's vertical ionisation energy, as is any that lies above that, and the others keep Hartree–Fock's energies, which are often too deep. The rates depend strongly on those levels, so they're rougher than the peak. It's the total over all the ions that a collision gives, but leaves out excitation followed by autoionisation. Orbitals of like energies are listed together. Atoms beyond Ne have that basis uncontracted, and SBKJC core potentials, after Huo and Kim (Chem. Phys. Lett. 319, 576). Ionisation from those cores is left out.", "on_G₀W₀'s_levels": "The same sum, on ωB97X-D3(BJ)'s orbitals in that basis, with their binding energies from PySCF's G₀W₀ (density-fitted, by analytic continuation), and with no level moved. Each estimates a band of the photoelectron spectrum, without spin–orbit coupling, though beyond about 20 eV a real band often breaks up into satellites. Levels that DFT puts deeper than 40 eV only keep DFT's energies, and are marked so. A level's make-up is Löwdin's, in the free atoms' orbitals.", "dipole_and_polarisability": "ωB97M-V without its VV10 term, in PySCF, with all electrons in x2c-TZVPPall and diffuse functions. The polarisability is the electronic part alone, from the dipole in small static fields."}, "checks_against_measurements": ["On 13 measured peak cross sections of main-group molecules (etchants, CO2 and halides of Si, Ga, Ge and Sn), BEB on Hartree–Fock's levels is off by a mean of 1.54 Å² (20.6%), and it misses the limits that were set beforehand (20% in values, 50% in their differences, and 85% of those with the right sign). Its mean signed error is -9.8%, and its largest is 3.71 Å². Its differences between related molecules are 38% off, and 10 of the 11 that are clearly not zero have the right sign. On those 13, BEB on G₀W₀'s levels is off by 22.7%, and misses the limits too. On 7 more (alcohols, oxides of nitrogen and C2H2), which are too few to judge, the two are off by 12.5% and 20.6%, or 16.1% and 19.5% with a rough value for SiMe4.", "The rates, and the cross sections away from the peak, aren't checked.", "On 240 measured photoelectron bands up to 20 eV, of 50 small closed-shell molecules with no metal (matched in order), G₀W₀ is off by a mean of 0.24 eV (1.6%) and at most 1.0 eV, which passes the limit of 3% that was set beforehand. On 58 measured first bands of closed shells, many with heavy atoms, G₀W₀ is off by a mean of 0.15 eV (1.3%) and at most 0.5 eV, which passes the limit of 3% that was set beforehand. Radicals' aren't checked.", "On 16 measured polarisabilities (of hydrides, halides, three metallocenes and OsO4), ωB97M-V is off by a mean of 0.31 Å³ (3.6%), which passes the limit of 6% that was set beforehand, as do its trends. It had no case like this one, so this counts as unchecked."], "vertical_ionisation_energy_eV": {"ωB97M-V": 11.71, "PBE0-D3(BJ)": 11.51, "r²SCAN-D4": 11.26, "B2GP-PLYP-D3(BJ)": 11.92, "CCSD(T)": 11.99}, "Hartree–Fock_orbitals_[binding_eV,kinetic_eV,electrons]": [[13.2, 44.7, 2, "moved to the ionisation energy"], [13.8, 47.4, 2], [15.1, 33.0, 2], [15.1, 38.7, 2], [16.4, 51.7, 2], [17.8, 88.3, 2], [18.0, 64.0, 2], [18.3, 82.2, 2], [18.5, 64.8, 4], [19.0, 76.8, 4], [20.1, 59.8, 2], [20.4, 76.0, 4], [22.3, 66.2, 2], [23.7, 40.8, 2], [28.3, 39.3, 2], [37.8, 69.5, 2], [44.0, 102.4, 6], [306.7, 436.0, 4], [560.1, 794.3, 2], [716.0, 1013.4, 6]], "BEB_cross_section_Å²": {"12 eV": 0.0208, "15 eV": 0.308, "20 eV": 1.64, "30 eV": 5.14, "50 eV": 8.9, "70 eV": 10.3, "100 eV": 10.8, "200 eV": 9.54, "500 eV": 6.09, "1000 eV": 3.82}, "its_peak": {"eV": 101, "Å²": 10.8}, "BEB_rate_coefficient_for_Maxwellian_electrons_m³_per_s": {"kT = 2 eV": {"value": 5.3e-17, "with_the_methods'_highest_and_lowest_ionisation_energies": [4.8e-17, 6.3e-17]}, "kT = 3 eV": {"value": 6.7e-16, "with_the_methods'_highest_and_lowest_ionisation_energies": [6.3e-16, 7.4e-16]}, "kT = 5 eV": {"value": 6.6e-15, "with_the_methods'_highest_and_lowest_ionisation_energies": [6.4e-15, 6.9e-15]}, "kT = 10 eV": {"value": 4.9e-14, "with_the_methods'_highest_and_lowest_ionisation_energies": [4.8e-14, 5e-14]}}, "on_G₀W₀'s_levels": {"G₀W₀_levels_[binding_eV,kinetic_eV,electrons,make-up]": [[12.1, 51.8, 2, "54% O 2p, 24% H 1s"], [12.7, 54.0, 2, "49% O 2p, 30% C 2p"], [14.1, 39.3, 2, "42% C 2p, 30% H 1s"], [14.4, 34.0, 2, "50% C 2p, 36% H 1s"], [15.2, 61.8, 2, "36% F 2p, 34% C 2p"], [15.7, 90.5, 2, "100% F 2p"], [16.1, 81.0, 2, "89% F 2p"], [16.3, 72.6, 2, "68% F 2p"], [16.9, 77.9, 6, "88% F 2p"], [17.2, 39.7, 2, "45% C 2p"], [18.3, 54.5, 2, "35% F 2p, 27% O 2p"], [18.4, 73.6, 4, "80% F 2p"], [20.2, 63.4, 2, "57% F 2p"], [21.5, 41.7, 2, "31% C 2s, 27% H 1s"], [25.1, 40.8, 2, "51% C 2s, 24% H 1s"], [32.3, 69.9, 2, "65% O 2s"], [37.9, 105.6, 4, "88% F 2s"], [38.7, 96.3, 2, "81% F 2s"], [280.6, 435.5, 4, "99% C 1s", "DFT's"], [523.7, 793.8, 2, "100% O 1s", "DFT's"], [674.2, 1012.8, 6, "100% F 1s", "DFT's"]], "BEB_cross_section_Å²": {"15 eV": 0.385, "20 eV": 2.28, "30 eV": 6.31, "50 eV": 10.4, "70 eV": 11.9, "100 eV": 12.3, "200 eV": 10.7, "500 eV": 6.79, "1000 eV": 4.24}, "its_peak": {"eV": 97, "Å²": 12.3}, "BEB_rate_coefficient_for_Maxwellian_electrons_m³_per_s": {"kT = 2 eV": 6.4e-17, "kT = 3 eV": 8.5e-16, "kT = 5 eV": 8.4e-15, "kT = 10 eV": 6e-14}, "agreement": "Its first level, at 12.14 eV, is 4% above ωB97M-V's vertical ionisation energy. Its peak is 14% above that on Hartree–Fock's levels, and its rate at kT = 3 eV is 28% above theirs."}, "in_ωB97M-V": {"dipole_moment_D": 2.68, "mean_polarisability_Å³": 7.6}, "atoms_in_ωB97X-D3(BJ)_Å": "Si 0.000 0.000 0.000; F -0.223 0.283 -1.538; F -0.751 1.150 0.781; F 1.538 0.103 0.311; C -1.933 -3.352 0.791; C -1.864 -1.926 0.291; O -0.515 -1.453 0.426; H -1.637 -3.402 1.840; H -1.265 -3.991 0.210; H -2.953 -3.732 0.696; H -2.157 -1.867 -0.762; H -2.527 -1.276 0.871", "run_times": ["ωB97X-D3(BJ) relaxations of a neutral species, with its vibrations, and its single points in four functionals and with spin–orbit coupling, and its ions at that structure, its Hartree–Fock orbitals and its dipole in small fields, in PySCF (12 atoms): 448 s on 8 vCPUs (Intel Xeon).", "ωB97X-D3(BJ) single points of a neutral and its cation, with the neutral's Hartree–Fock orbitals and G0W0 levels, in PySCF (12 atoms): 42 s on 4 vCPUs (AMD EPYC)."]}